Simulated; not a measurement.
{"formula": "C22H24Eu2O16", "space_group": "P-1", "property": "effective masses", "method": {"name": "r²SCAN+rVV10 without spin–orbit coupling or phonons, as the bare bands' conductivity masses, averaged over each edge's carriers at 300 K", "program": "The DFT code and BoltzTraP2 26.3.1", "known_error": "We have no test on magnets or on bands as narrow as its electrons' and holes', whose masses depend strongly on the functional, and whose real carriers often hop as small polarons."}, "notes": ["A carrier's mass is the harmonic mean over directions.", "The distance to the next band is the least at one k-point, among the states within 0.1 eV of the edge.", "A density-of-states mass is that of one band with both spins which would hold as many carriers.", "Spin–orbit coupling on its heavy atoms can change the masses markedly.", "The moments are held in their order, which a real crystal may have lost at 300 K. Another order, even of nearly the same energy, can halve or double a heavy mass.", "Values are capped at 50 mₑ. A heavier mass is only rough, and the interpolation's noise can make it far too light.", "Coordinates of k are in the reciprocal axes of the conventional cell.", "The remaining notes are on the crystal's structure and ground state.", "r²SCAN puts Eu's filled 4f levels too high, which narrows the gap of a compound of divalent Eu or closes it, and its volume can be 5% too small. It also binds trivalent Eu too weakly, by about 0.6 eV for each Eu atom beyond its usual error, in our test against measurement.", "Beside the open 4f shell of trivalent Ce, Eu or Yb, the gap in r²SCAN+rVV10 usually opens at the 4f levels, and was 4 to 8 times too narrow in our tests on five oxides.", "r²SCAN+rVV10 can choose the wrong magnetic order, or give one to a crystal that really has none."], "caution": "Some of these results are doubtful; see the notes after them.", "values": {"electron_mass_mₑ": 39, "electron_masses_by_direction_mₑ": {"at 7° from a": 18, "at 11° from the normal to the ac plane": 44, "normal to the ab plane": "over 50"}, "electron_mass_within_layers_mₑ": 36, "electron_density_of_states_mass_mₑ": 9.0, "effective_density_of_conduction_states_at_300_K_per_cm3": 6.8e+20, "conduction_bottom_at": "zone-boundary point k = (0.5, −0.5, 0)", "distance_to_the_next_conduction_band_of_its_spin_eV": 0.0, "distance_to_the_conduction_bottom_of_the_other_spin_eV": 3.28, "hole_mass_mₑ": 17, "hole_masses_by_direction_mₑ": {"at 6° from a": 8.0, "at 10° from the normal to the ab plane": 23, "normal to the ac plane": "over 50"}, "hole_mass_within_layers_mₑ": 12, "hole_density_of_states_mass_mₑ": 7.8, "effective_density_of_valence_states_at_300_K_per_cm3": 5.4e+20, "valence_top_at": "zone-boundary point k = (0, 0.5, −0.5)", "distance_to_the_next_valence_band_of_its_spin_eV": 0.0, "distance_to_the_valence_top_of_the_other_spin_eV": 0.04}, "structure": {"cell": {"a": 6.777, "b": 9.858, "c": 10.57, "alpha": 90.91, "beta": 110.65, "gamma": 108.13}, "sites": [["Eu", "2i", 0.246, 0.4091, 0.0802], ["H", "2i", -0.0061, 0.6499, 0.6756], ["H", "2i", 0.1204, 0.8825, 1.0114], ["H", "2i", 0.1175, 0.8672, 0.3467], ["H", "2i", 0.1411, 0.4143, 0.5838], ["H", "2i", 0.1346, 0.6041, 0.4301], ["H", "2i", 0.2373, 0.7662, 0.0447], ["H", "2i", 0.187, 0.8421, 0.5895], ["H", "2i", 0.2721, 0.6726, 0.6849], ["H", "2i", 0.0915, 0.1436, 0.87], ["H", "2i", 0.3306, 0.252, 0.8752], ["H", "2i", 0.4272, 0.3257, 0.4531], ["H", "2i", 0.3847, 0.0576, 0.7655], ["C", "2i", 0.0219, 0.472, 0.569], ["C", "2i", 0.1172, 0.5964, 0.6869], ["C", "2i", 0.2333, 0.1134, 0.2385], ["C", "2i", 0.1748, 0.5451, 0.8238], ["C", "2i", 0.2, 0.9618, 0.4236], ["C", "2i", 0.2679, 0.0979, 0.3846], ["C", "2i", 0.2406, 0.9477, 0.56], ["C", "2i", 0.3747, 0.2197, 0.4829], ["C", "2i", 0.3501, 0.0687, 0.6586], ["C", "2i", 0.4169, 0.2053, 0.6201], ["C", "2i", 0.4658, 0.6643, 0.2762], ["O", "2i", 0.1206, 0.0053, 0.1489], ["O", "2i", 0.0295, 0.5046, 0.8782], ["O", "2i", 0.116, 0.7892, -0.0245], ["O", "2i", 0.1956, 0.2442, 0.8928], ["O", "2i", 0.3257, 0.2378, 0.214], ["O", "2i", 0.3667, 0.5376, 0.8859], ["O", "2i", 0.4171, 0.6784, 0.1492], ["O", "2i", 0.4175, 0.541, 0.3116]], "relaxed_in": "r²SCAN+rVV10", "starting_structure": "a measured one from the Crystallography Open Database"}, "ground_state": {"method": "r²SCAN+rVV10", "program": "dft", "energy_above_hull_meV_per_atom": 112, "magnetic_order": "ferromagnetic", "kind_of_order_is_decided_in_this_method": false}, "notes_on_the_results": {"notes": ["Electrons, whose edge lies at the zone-boundary point k = (0.5, −0.5, 0): 18.4 mₑ at 7° from a, 44.2 at 11° from the normal to the ac plane and 1500 normal to the ab plane, with a harmonic mean of 38.7. Within the layers the mass runs from 18.6 mₑ along a to 900 at 8° from the normal to the ab plane, with a harmonic mean of 36.5, or 27.1 with the heavier counted as 50. Their density-of-states mass, that of one band with both spins which would hold as many carriers as all their valleys do, is 9.03 mₑ. At the edge's own wavevector, the next band of its spin lies 0.08 eV higher. Among the states within 0.1 eV of the edge, that vertical distance falls to zero. The other spin's edge lies about 3.28 eV higher.", "Holes, whose edge lies at the zone-boundary point k = (0, 0.5, −0.5): 8.00 mₑ at 6° from a, 23.0 at 10° from the normal to the ab plane and 89 normal to the ac plane, with a harmonic mean of 16.7. Within the layers the mass runs from 8.00 mₑ at 6° from a to 23.0 at 10° from the normal to the ab plane, with a harmonic mean of 11.9. Their density-of-states mass, that of one band with both spins which would hold as many carriers as all their valleys do, is 7.77 mₑ. At the edge's own wavevector, the next band of its spin lies 0.13 eV lower. Among the states within 0.1 eV of the edge, that vertical distance falls to zero. The other spin's edge lies about 0.04 eV lower.", "HSE06 puts the conduction bottom at zone-boundary point k = (−0.5, 0.5, 0.5), so the electrons' masses may differ from these.", "HSE06 puts the valence top at Γ, so the holes' masses may differ from these.", "The gap of these bands, 0.46 eV, is well under HSE06's, 2.50, so their edges may be other states than the real ones, or have other shapes.", "The remaining notes are on the crystal's structure and ground state.", "The crystal's relaxation moved far from the starting structure.", "Its Eu has a moment of about 6 μB, which marks it as trivalent, or nearly so. The real trivalent ion has no moment in its ground state, since its orbital moment, which is left out here, cancels its spin. r²SCAN+rVV10 also puts its one empty majority-spin 4f level at or just above the Fermi level, which closes any real gap or makes it far too narrow.", "The magnetic order is undecided, since the lowest states are too close to rank with confidence."]}, "run_times": {"this_property": ["r²SCAN+rVV10 single point with band energies, 5 runs (64 atoms, 80 k-points, spin-polarised): from 75 s (bands at 1 k-point) to 3.2 min (bands at 320 k-points) on 16 vCPUs (AMD EPYC), summing to 12 min.", "BoltzTraP2, band interpolation and Boltzmann transport (64 atoms, 17 bands, 258 irreducible k-points): 4 s on 4 vCPUs (Intel Xeon).", "Together these used 3.2 vCPU-hours."]}}